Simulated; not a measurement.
{"formula": "KCu2TiCl8", "space_group": "P-1", "property": "magnetic ordering temperature, exchange couplings and magnons", "method": {"name": "r²SCAN+U+rVV10 (U = 3 eV on Cu and 1.4 eV on Ti) fit to collinear orders' energies, with a classical Monte Carlo", "program": "The DFT code and UppASD 6.0.2", "known_error": "Our tests had too few crystals with such spins to give its error."}, "notes": ["The couplings are from the energies of collinear orders, with the relaxed crystal held. 21 runs were made, in cells of up to 24 atoms. The k-meshes have 36 to 75 points.", "Without a U, this fit gave KCuF₃ five times its measured temperature, so with spins on Cu its temperatures may be far too high.", "The Curie–Weiss temperature is much rougher than an ordering temperature, and can have the wrong sign where couplings compete.", "A coupling's neighbours are the number of such pairs that an atom of its first site has, on average.", "With the same couplings, quantum spins S would have mean-field and Curie–Weiss temperatures (S + 1)/S times as large as these classical ones.", "With a U the couplings and magnons may still be too strong. Classical spins order too low, which can hide that in the temperature.", "The remaining notes are on the crystal's structure and ground state.", "In our tests on five chlorides and bromides, the gap in r²SCAN with a U was up to 1.5 eV too narrow.", "r²SCAN+U+rVV10 can choose the wrong magnetic order, or give one to a crystal that really has none."], "caution": "Some of these results are doubtful; see the notes after them.", "structure": {"cell": {"a": 5.98, "b": 6.426, "c": 8.192, "alpha": 71.6, "beta": 80.41, "gamma": 82.85}, "sites": [["K", "1a", 0, 0, 0], ["Cu", "2i", 0.4801, 0.5196, 0.8139], ["Ti", "1g", 0, 0.5, 0.5], ["Cl", "2i", 0.0872, 0.5102, 0.7736], ["Cl", "2i", 0.1557, 0.8295, 0.3633], ["Cl", "2i", 0.3559, 0.3018, 0.4552], ["Cl", "2i", 0.5036, 0.7735, 0.9528]], "relaxed_in": "r²SCAN+U+rVV10 (U = 3 eV on Cu and 1.4 eV on Ti)", "starting_structure": "a calculated one from the Alexandria database"}, "values": {"neel_temperature_K": 11, "mean_field_temperature_K": 265, "curie_weiss_temperature_K": 233, "model_keeps_the_order": true, "magnon_bandwidth_meV": 531, "fastest_magnon_speed_km_per_s": 15, "mean_spins_with_what_they_induce_μB": {"Cu": 0.5}, "chief_couplings": [{"pair": "Cu–Cu", "distance_Å": 3.03, "neighbours": 1, "spins": "parallel", "J_meV": 64.3}, {"pair": "Cu–Cu", "distance_Å": 6.03, "neighbours": 1, "spins": "opposed", "J_meV": -0.8}, {"pair": "Cu–Cu", "distance_Å": 6.4, "neighbours": 1, "spins": "opposed", "J_meV": 2.8}, {"pair": "Cu–Cu", "distance_Å": 6.43, "neighbours": 2, "spins": "opposed", "J_meV": -3.1}]}, "ground_state": {"method": "r²SCAN+U+rVV10", "program": "dft", "energy_above_hull_meV_per_atom": 46, "magnetic_order": "antiferromagnetic"}, "notes_on_the_results": {"notes": ["They are fitted to E = −Σ J e·e over pairs of unit vectors, so a positive J favours parallel spins. There are 7 couplings, out to 6.7 Å, which take in those of longer bonds. Of the couplings, 3 are too small to tell from none, and taken as none. The fit misses the energies by 0.64 meV per spin, where those energies span 72 meV per spin.", "All of one atom's couplings add up to: Cu +68.5 meV. In such a sum each counts as positive where it favours this order. In the model, parallel spins lie 4.2 meV per spin above this order, with the structure held.", "In the model this order is stable against every small turn, so no spiral, canting or other order lies lower.", "In one direction its order has next to no stiffness, since its layers or chains are hardly coupled or since couplings cancel, and a lone layer or chain of such spins never quite orders. So the Monte Carlo's figure is only an estimate: the temperature at which the order spreads across the finite sample that was simulated, or across one of its layers. Whether and where the real crystal orders would depend on its anisotropy and on quantum fluctuations, which are left out.", "The magnons are from linear spin-wave theory without anisotropy. The long waves' speed in the slowest direction couldn't be settled. The highest magnons lie above this calculation's gap of about 0.48 eV, though the theory assumes that they lie far below the electrons' own excitations. So their bandwidth may be far too high."]}, "run_times": {"this_property": ["r²SCAN+U+rVV10 single point, 21 runs (spin-polarised): from 12 s (12 atoms, 75 k-points) to 53 s (24 atoms, 40 k-points) on 16 vCPUs, summing to 12 min.", "UppASD, classical Heisenberg Monte Carlo temperature scan with the model's ground state and spin waves, 2 runs (4 spins and 10 couplings per cell, supercells of some thousands of spins): 66 s to 4.9 min each on 16 vCPUs.", "Together these used 4.8 vCPU-hours."]}}